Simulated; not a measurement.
{"material": "amorphous PrYO₃ on Ge", "family": "amorphous insulators on silicon, germanium and other cubic channels", "design": {"channel": "Ge", "host": "Y", "guest": "Pr", "share": 0.5, "nitrogen": 0}, "what": "one periodic stack of amorphous PrYO₃ and Ge(001), with two interfaces", "formula": "Pr23Y23Ge88O85", "method": "A stack is periodic, with two abrupt interfaces on Ge(001), and has no native oxide, interlayer, hydrogen or fixed charge. The insulator has just enough extra anions to take the electrons of the faces' cut bonds. The insulator was melted and quenched between the faces by the learned potential PET-MAD, with every mass set to 25 u, under restraints that keep the channel whole, its back bonds free of anions, the anions apart and the film unpolarised. Then r²SCAN relaxed it for up to about eight steps at one k-point, with the channel's inner planes held, and lined up the two sides by the potentials at their atoms. The insulator's edges are medians over 6 cells of the glass alone, which PET-MAD quenched and r²SCAN relaxed. They are from PBE0 with 1/ε∞ of exact exchange, in one snapshot of PET-MAD's zero-point and 300 K vibrations. The channel's edges are HSE06's at r²SCAN's lattice, with the valence edge raised as spin–orbit coupling raises r²SCAN's. The code is our DFT code, but for the channel's lattice and spin–orbit shift and the glass's ε∞, which are VASP's.", "check_against_measurements": {"summary": "This method failed its check, against internal photoemission from one group on 12 channels and photoemission from seven groups on silicon. Between channels, a change in the insulator's conduction edge over the channel's valence edge was 0.68 eV off (root mean square), where 0.5 was allowed and predicting no change gives 0.70. A change of insulator was 0.69 eV off for electrons, against 0.64, and 0.87 for holes, against 0.92. Without silica, both were about twice as far off as predicting no change. Against internal photoemission, the conduction edges of insulators other than silica lay 0.5 eV too low on silicon, on average, and 0.5 eV too high on germanium. Barriers for holes were 0.7 eV too high on average, and Al₂O₃'s and HfO₂'s on silicon 0.9 to 2.3 eV too high. Nine of the alloy channels weren't compared, SiGe among them. The channel's gap, which the barrier for electrons subtracts, is unchecked, as are the density, the permittivity and the bonds.", "properties": {}}, "known_limit": "Where our DFT code holds a lanthanide's 4f shell in the core, it uses pslibrary's PAW files with an added f projector. That projector was set by agreement with VASP, so a repeat in VASP isn't wholly independent.", "caveats": ["The potential feels no long-range field, and it sets where the ions near the interface end up, and so the interface's dipole. Melting eight pairs again in r²SCAN moved their mean barriers by up to 0.7 eV, and the standard errors leave that out.", "A stack has a gap if r²SCAN gives it over 0.3 eV at its one k-point. The others are averaged in, and the mean is unsound if they are the majority.", "The learned potential treated Pr as La. DFT has Pr with its 4f shell in the core, so the edges leave out any 4f levels.", "By our own rule, a cell is partly crystallised if its cations' strongest Bragg peak is over half a perfect crystal's. Glassy ones have 0.15 to 0.4 of it, and some lie between.", "The hybrid's gaps of these glasses can miss those of real films by about 2 eV either way. Silica's is 9.9 eV against a measured 8.9 (Afanas'ev and Stesmans, 2000)."], "this_stack": {"electron_barrier_ev": 2.592, "hole_barrier_ev": 2.172, "r2scan_gap_at_one_k_point_ev": 0.781}, "mean_of_all_stacks": {"electron_barrier_ev": 2.658, "hole_barrier_ev": 2.106, "percent_with_a_gap": 90.0}, "partly_crystallised": false, "strongest_bragg_peak_of_the_cations": 0.345, "mean_atom_of_the_channel_faces": {"bonds_to_insulator_anions": 2.0, "bonds_to_insulator_cations": 0.0, "bonds_along_the_face": 0.0, "share_with_under_four_bonds": 0.0}, "largest_force_left_ev_angstrom": 0.317, "quench_ps": 13.8, "structure_from_learned_potential": {"lattice_angstrom": [[11.361, 0.0, 0.0], [0.0, 11.361, 0.0], [0.0, 0.0, 32.321]], "sites_fractional": [["Ge", 0.0291, 0.0214, 0.4374], ["Ge", 0.2318, 0.2501, 0.449], ["Ge", 0.0256, 0.5352, 0.4399], ["Ge", 0.2341, 0.7417, 0.4307], ["Ge", 0.4458, 0.9451, 0.4504], ["Ge", 0.7352, 0.2113, 0.4415], ["Ge", 0.5385, 0.5168, 0.4435], ["Ge", 0.728, 0.7449, 0.435], ["Ge", 0.1244, 0.3758, 0.3988], ["Ge", 0.3733, 0.1232, 0.4059], ["Ge", 0.124, 0.88, 0.3904], ["Ge", 0.379, 0.6113, 0.3986], ["Ge", 0.6356, 0.37, 0.3987], ["Ge", 0.8758, 0.1199, 0.3945], ["Ge", 0.6028, 0.8788, 0.3965], ["Ge", 0.8757, 0.6296, 0.3952], ["Ge", 0.9982, 0.252, 0.3527], ["Ge", 0.2569, 0.0081, 0.3527], ["Ge", 0.9968, 0.7524, 0.3502], ["Ge", 0.25, 0.4955, 0.353], ["Ge", 0.4991, 0.2476, 0.3562], ["Ge", 0.7451, 0.9956, 0.3524], ["Ge", 0.494, 0.7436, 0.3521], ["Ge", 0.7529, 0.4976, 0.3524], ["Ge", 0.125, 0.125, 0.3076], ["Ge", 0.375, 0.375, 0.3076], ["Ge", 0.125, 0.625, 0.3076], ["Ge", 0.375, 0.875, 0.3076], ["Ge", 0.625, 0.125, 0.3076], ["Ge", 0.875, 0.375, 0.3076], ["Ge", 0.625, 0.625, 0.3076], ["Ge", 0.875, 0.875, 0.3076], ["Ge", 0.0, 0.0, 0.2636], ["Ge", 0.25, 0.25, 0.2636], ["Ge", 0.0, 0.5, 0.2636], ["Ge", 0.25, 0.75, 0.2636], ["Ge", 0.5, 0.0, 0.2636], ["Ge", 0.75, 0.25, 0.2636], ["Ge", 0.5, 0.5, 0.2636], ["Ge", 0.75, 0.75, 0.2636], ["Ge", 0.125, 0.375, 0.2197], ["Ge", 0.375, 0.125, 0.2197], ["Ge", 0.125, 0.875, 0.2197], ["Ge", 0.375, 0.625, 0.2197], ["Ge", 0.625, 0.375, 0.2197], ["Ge", 0.875, 0.125, 0.2197], ["Ge", 0.625, 0.875, 0.2197], ["Ge", 0.875, 0.625, 0.2197], ["Ge", 0.0, 0.25, 0.1757], ["Ge", 0.25, 0.0, 0.1757], ["Ge", 0.0, 0.75, 0.1757], ["Ge", 0.25, 0.5, 0.1757], ["Ge", 0.5, 0.25, 0.1757], ["Ge", 0.75, 0.0, 0.1757], ["Ge", 0.5, 0.75, 0.1757], ["Ge", 0.75, 0.5, 0.1757], ["Ge", 0.125, 0.125, 0.1318], ["Ge", 0.375, 0.375, 0.1318], ["Ge", 0.125, 0.625, 0.1318], ["Ge", 0.375, 0.875, 0.1318], ["Ge", 0.625, 0.125, 0.1318], ["Ge", 0.875, 0.375, 0.1318], ["Ge", 0.625, 0.625, 0.1318], ["Ge", 0.875, 0.875, 0.1318], ["Ge", 0.0049, 0.9982, 0.09], ["Ge", 0.2543, 0.2456, 0.0873], ["Ge", 0.0026, 0.4977, 0.0874], ["Ge", 0.2519, 0.7515, 0.087], ["Ge", 0.5021, 0.9998, 0.0859], ["Ge", 0.7546, 0.2473, 0.0864], ["Ge", 0.5058, 0.4972, 0.0867], ["Ge", 0.7551, 0.7484, 0.0886], ["Ge", 0.1258, 0.3688, 0.0447], ["Ge", 0.3807, 0.1262, 0.0403], ["Ge", 0.1352, 0.8893, 0.0446], ["Ge", 0.38, 0.6272, 0.0442], ["Ge", 0.6426, 0.3809, 0.0414], ["Ge", 0.8868, 0.1197, 0.0457], ["Ge", 0.6447, 0.884, 0.0448], ["Ge", 0.8864, 0.6305, 0.0446], ["Ge", 0.0069, 0.2388, 0.9999], ["Ge", 0.2301, 0.0296, 0.9948], ["Ge", 0.0057, 0.7691, 0.0038], ["Ge", 0.2697, 0.4766, 0.0039], ["Ge", 0.5051, 0.2649, 1.0], ["Ge", 0.8001, 0.9743, 0.9989], ["Ge", 0.5296, 0.745, 0.0064], ["Ge", 0.7522, 0.5293, 0.9971], ["O", 0.1228, 0.6566, 0.4606], ["O", 0.8759, 0.0611, 0.5597], ["Y", 0.7902, 0.0055, 0.5037], ["Pr", 0.2893, 0.8405, 0.5454], ["O", 0.2618, 0.6989, 0.8], ["O", 0.9117, 0.8153, 0.6376], ["O", 0.6403, 0.8639, 0.6765], ["O", 0.8979, 0.1001, 0.6516], ["Y", 0.1279, 0.107, 0.9025], ["O", 0.119, 0.9334, 0.5718], ["O", 0.8585, 0.1669, 0.7882], ["O", 0.1887, 0.9288, 0.7916], ["Pr", 0.3822, 0.3771, 0.9139], ["O", 0.8967, 0.8594, 0.9776], ["Y", 0.8636, 0.1394, 0.7176], ["O", 0.1208, 0.1595, 0.6042], ["O", 0.1951, 0.277, 0.6706], ["O", 0.2305, 0.5025, 0.952], ["Y", 0.9307, 0.6936, 0.515], ["O", 0.9495, 0.1672, 0.8843], ["O", 0.9443, 0.7189, 0.8793], ["O", 0.0628, 0.0801, 0.7282], ["O", 0.4868, 0.9318, 0.5024], ["O", 0.9721, 0.339, 0.5604], ["O", 0.5445, 0.2396, 0.9481], ["Y", 0.1203, 0.7759, 0.8422], ["O", 0.2585, 0.238, 0.8876], ["Pr", 0.1356, 0.4629, 0.5487], ["O", 0.7034, 0.5992, 0.8531], ["O", 0.4028, 0.056, 0.8497], ["O", 0.0633, 0.655, 0.5585], ["Pr", 0.7324, 0.5897, 0.6172], ["O", 0.3834, 0.8088, 0.8748], ["O", 0.7778, 0.0347, 0.9503], ["O", 0.2538, 0.3298, 0.4951], ["O", 0.6613, 0.0827, 0.8838], ["O", 0.4073, 0.9519, 0.5878], ["O", 0.0616, 0.9458, 0.8726], ["Y", 0.6125, 0.98, 0.7267], ["Pr", 0.8553, 0.7763, 0.7117], ["O", 0.3862, 0.1869, 0.5567], ["Pr", 0.0831, 0.6876, 0.6309], ["O", 0.1147, 0.1352, 0.9751], ["O", 0.326, 0.1793, 0.7509], ["Pr", 0.8275, 0.464, 0.7185], ["O", 0.1354, 0.8203, 0.6955], ["Y", 0.3774, 0.6112, 0.843], ["O", 0.657, 0.1668, 0.7127], ["Y", 0.6102, 0.7513, 0.5304], ["O", 0.1999, 0.6404, 0.8825], ["Pr", 0.3906, 0.8873, 0.8056], ["Y", 0.9406, 0.3037, 0.8303], ["O", 0.9586, 0.5123, 0.4893], ["Y", 0.7796, 0.2107, 0.9165], ["O", 0.7821, 0.6189, 0.545], ["Pr", 0.6313, 0.4206, 0.818], ["O", 0.8093, 0.9621, 0.7362], ["O", 0.4294, 0.6876, 0.5357], ["Y", 0.6255, 0.2869, 0.6265], ["Pr", 0.2934, 0.4492, 0.6646], ["O", 0.1268, 0.1309, 0.4625], ["O", 0.5421, 0.44, 0.4898], ["Y", 0.4521, 0.356, 0.5405], ["O", 0.4586, 0.5784, 0.9079], ["Pr", 0.0667, 0.9802, 0.6398], ["Y", 0.3393, 0.2183, 0.8217], ["Y", 0.6392, 0.6484, 0.9143], ["O", 0.6509, 0.0972, 0.4646], ["Pr", 0.0551, 0.1124, 0.5396], ["O", 0.7937, 0.5338, 0.9447], ["O", 0.4103, 0.4112, 0.8417], ["Y", 0.5052, 0.271, 0.7314], ["Pr", 0.3222, 0.1614, 0.6242], ["O", 0.8313, 0.2377, 0.4844], ["Pr", 0.0003, 0.0196, 0.8002], ["O", 0.4567, 0.305, 0.6633], ["O", 0.5762, 0.463, 0.5942], ["O", 0.2241, 0.4588, 0.7308], ["O", 0.9626, 0.3107, 0.7108], ["O", 0.3239, 0.4465, 0.5807], ["Pr", 0.1495, 0.6553, 0.742], ["O", 0.5924, 0.7227, 0.5983], ["O", 0.1167, 0.2244, 0.8064], ["Y", 0.6796, 0.7921, 0.8205], ["O", 0.63, 0.6326, 0.9878], ["O", 0.2736, 0.0008, 0.6607], ["Pr", 0.5051, 0.9791, 0.9058], ["O", 0.5969, 0.0943, 0.6189], ["O", 0.1098, 0.485, 0.6236], ["O", 0.5448, 0.2338, 0.7979], ["O", 0.7486, 0.2956, 0.8569], ["O", 0.4897, 0.8052, 0.9584], ["O", 0.5102, 0.6971, 0.8015], ["Y", 0.4341, 0.6054, 0.5958], ["Pr", 0.4277, 0.8504, 0.6504], ["Y", 0.2341, 0.9842, 0.7268], ["O", 0.3864, 0.3718, 0.9915], ["O", 0.6749, 0.8238, 0.8918], ["O", 0.5941, 0.9499, 0.7945], ["O", 0.3128, 0.8459, 0.4624], ["Pr", 0.9986, 0.3037, 0.6358], ["O", 0.4297, 0.6269, 0.6707], ["Pr", 0.0212, 0.5523, 0.9188], ["O", 0.6302, 0.2592, 0.5553], ["Y", 0.1455, 0.2723, 0.7376], ["O", 0.9888, 0.4737, 0.8579], ["O", 0.755, 0.6917, 0.7694], ["Y", 0.5335, 0.0667, 0.5539], ["Y", 0.8836, 0.6032, 0.8228], ["O", 0.7792, 0.8067, 0.483], ["O", 0.8377, 0.4391, 0.7898], ["O", 0.7214, 0.6204, 0.6873], ["O", 0.6251, 0.6446, 0.4604], ["Pr", 0.7573, 0.9639, 0.618], ["O", 0.2684, 0.9766, 0.9456], ["O", 0.6798, 0.9253, 0.551], ["Y", 0.8645, 0.8987, 0.8949], ["O", 0.5916, 0.4442, 0.7441], ["O", 0.9204, 0.3028, 0.9619], ["Pr", 0.7899, 0.3796, 0.5317], ["O", 0.9763, 0.6053, 0.7005], ["Y", 0.6914, 0.1103, 0.82], ["Pr", 0.2991, 0.7294, 0.9351], ["O", 0.093, 0.7108, 0.9646], ["O", 0.2827, 0.7314, 0.6099], ["O", 0.0111, 0.7164, 0.7901], ["O", 0.4216, 0.9024, 0.727], ["O", 0.8252, 0.935, 0.8319], ["O", 0.7884, 0.3872, 0.6418], ["Pr", 0.5554, 0.6422, 0.728], ["O", 0.976, 0.9617, 0.4843]]}, "structure_after_r2scan": {"lattice_angstrom": [[11.361, 0.0, 0.0], [0.0, 11.361, 0.0], [0.0, 0.0, 32.321]], "sites_fractional": [["Ge", 0.0116, 0.0277, 0.4361], ["Ge", 0.2162, 0.2499, 0.4498], ["Ge", 0.0377, 0.5483, 0.4395], ["Ge", 0.2452, 0.7533, 0.4285], ["Ge", 0.4525, 0.9557, 0.4452], ["Ge", 0.7422, 0.2295, 0.4371], ["Ge", 0.5204, 0.5125, 0.4428], ["Ge", 0.7147, 0.7353, 0.4394], ["Ge", 0.1254, 0.3831, 0.3983], ["Ge", 0.3664, 0.1302, 0.4065], ["Ge", 0.1201, 0.8863, 0.3919], ["Ge", 0.3798, 0.6174, 0.3958], ["Ge", 0.6293, 0.3766, 0.3977], ["Ge", 0.8758, 0.1317, 0.3908], ["Ge", 0.6078, 0.8781, 0.3963], ["Ge", 0.8733, 0.6322, 0.398], ["Ge", 0.0035, 0.2574, 0.3506], ["Ge", 0.255, 0.0095, 0.3526], ["Ge", 0.9958, 0.7539, 0.3512], ["Ge", 0.2516, 0.4981, 0.3515], ["Ge", 0.4978, 0.2496, 0.3553], ["Ge", 0.7475, 0.9977, 0.3519], ["Ge", 0.4986, 0.746, 0.3507], ["Ge", 0.7529, 0.4994, 0.3525], ["Ge", 0.125, 0.125, 0.3076], ["Ge", 0.375, 0.375, 0.3076], ["Ge", 0.125, 0.625, 0.3076], ["Ge", 0.375, 0.875, 0.3076], ["Ge", 0.625, 0.125, 0.3076], ["Ge", 0.875, 0.375, 0.3076], ["Ge", 0.625, 0.625, 0.3076], ["Ge", 0.875, 0.875, 0.3076], ["Ge", 0.0, 0.0, 0.2636], ["Ge", 0.25, 0.25, 0.2636], ["Ge", 0.0, 0.5, 0.2636], ["Ge", 0.25, 0.75, 0.2636], ["Ge", 0.5, 0.0, 0.2636], ["Ge", 0.75, 0.25, 0.2636], ["Ge", 0.5, 0.5, 0.2636], ["Ge", 0.75, 0.75, 0.2636], ["Ge", 0.125, 0.375, 0.2197], ["Ge", 0.375, 0.125, 0.2197], ["Ge", 0.125, 0.875, 0.2197], ["Ge", 0.375, 0.625, 0.2197], ["Ge", 0.625, 0.375, 0.2197], ["Ge", 0.875, 0.125, 0.2197], ["Ge", 0.625, 0.875, 0.2197], ["Ge", 0.875, 0.625, 0.2197], ["Ge", 0.0, 0.25, 0.1757], ["Ge", 0.25, 0.0, 0.1757], ["Ge", 0.0, 0.75, 0.1757], ["Ge", 0.25, 0.5, 0.1757], ["Ge", 0.5, 0.25, 0.1757], ["Ge", 0.75, 0.0, 0.1757], ["Ge", 0.5, 0.75, 0.1757], ["Ge", 0.75, 0.5, 0.1757], ["Ge", 0.125, 0.125, 0.1318], ["Ge", 0.375, 0.375, 0.1318], ["Ge", 0.125, 0.625, 0.1318], ["Ge", 0.375, 0.875, 0.1318], ["Ge", 0.625, 0.125, 0.1318], ["Ge", 0.875, 0.375, 0.1318], ["Ge", 0.625, 0.625, 0.1318], ["Ge", 0.875, 0.875, 0.1318], ["Ge", 0.0031, 0.0005, 0.0898], ["Ge", 0.2537, 0.2455, 0.0868], ["Ge", 0.0015, 0.4962, 0.0873], ["Ge", 0.2498, 0.7521, 0.0874], ["Ge", 0.5004, 0.0006, 0.086], ["Ge", 0.7538, 0.2478, 0.0864], ["Ge", 0.5035, 0.4982, 0.0866], ["Ge", 0.7531, 0.7485, 0.0886], ["Ge", 0.1197, 0.3623, 0.0433], ["Ge", 0.3777, 0.1243, 0.0388], ["Ge", 0.1307, 0.8876, 0.0448], ["Ge", 0.3729, 0.6253, 0.0436], ["Ge", 0.6395, 0.3799, 0.0411], ["Ge", 0.8836, 0.1196, 0.044], ["Ge", 0.6364, 0.879, 0.0443], ["Ge", 0.8839, 0.6299, 0.0444], ["Ge", 0.0123, 0.2248, 0.9952], ["Ge", 0.2312, 0.0177, 0.9935], ["Ge", 0.9983, 0.7719, 0.0035], ["Ge", 0.2613, 0.4745, 0.004], ["Ge", 0.4979, 0.2703, 0.9992], ["Ge", 0.7888, 0.9729, 0.9998], ["Ge", 0.5223, 0.7387, 0.0052], ["Ge", 0.747, 0.53, 0.9976], ["O", 0.1399, 0.6657, 0.458], ["O", 0.8297, 0.0983, 0.5512], ["Y", 0.7506, 0.9954, 0.5027], ["Pr", 0.2266, 0.809, 0.546], ["O", 0.2342, 0.6985, 0.8003], ["O", 0.8749, 0.8094, 0.6343], ["O", 0.6043, 0.8438, 0.6767], ["O", 0.8641, 0.0902, 0.6492], ["Y", 0.0787, 0.1323, 0.8938], ["O", 0.0726, 0.9308, 0.5681], ["O", 0.8169, 0.1631, 0.7852], ["O", 0.1582, 0.921, 0.7871], ["Pr", 0.3639, 0.3757, 0.9135], ["O", 0.886, 0.8609, 0.9787], ["Y", 0.8289, 0.1372, 0.7156], ["O", 0.0897, 0.149, 0.6054], ["O", 0.1598, 0.2712, 0.6734], ["O", 0.2183, 0.5008, 0.9522], ["Y", 0.9002, 0.6663, 0.5196], ["O", 0.8918, 0.1469, 0.8787], ["O", 0.9208, 0.7169, 0.8795], ["O", 0.0295, 0.0833, 0.7286], ["O", 0.5204, 0.949, 0.494], ["O", 0.9723, 0.318, 0.5597], ["O", 0.5384, 0.254, 0.9466], ["Y", 0.0923, 0.7773, 0.8428], ["O", 0.2413, 0.2353, 0.8865], ["Pr", 0.1128, 0.4572, 0.5492], ["O", 0.6725, 0.5955, 0.8516], ["O", 0.3885, 0.0443, 0.8458], ["O", 0.0515, 0.6616, 0.5575], ["Pr", 0.6912, 0.5645, 0.6139], ["O", 0.3664, 0.7988, 0.8723], ["O", 0.7525, 0.0323, 0.9522], ["O", 0.2334, 0.3248, 0.4965], ["O", 0.643, 0.0644, 0.8835], ["O", 0.3846, 0.9075, 0.5761], ["O", 0.0353, 0.9546, 0.8703], ["Y", 0.5752, 0.9784, 0.722], ["Pr", 0.8156, 0.7708, 0.7069], ["O", 0.3496, 0.1742, 0.5585], ["Pr", 0.0444, 0.6776, 0.6325], ["O", 0.1182, 0.1176, 0.9715], ["O", 0.2904, 0.188, 0.7531], ["Pr", 0.8025, 0.4682, 0.7209], ["O", 0.0977, 0.8192, 0.693], ["Y", 0.351, 0.6091, 0.8416], ["O", 0.6216, 0.1692, 0.7065], ["Y", 0.5475, 0.7657, 0.5297], ["O", 0.1762, 0.6381, 0.8818], ["Pr", 0.3621, 0.8785, 0.8012], ["Y", 0.8912, 0.2984, 0.8299], ["O", 0.9825, 0.5159, 0.4886], ["Y", 0.7338, 0.2041, 0.9155], ["O", 0.7918, 0.5511, 0.5512], ["Pr", 0.5984, 0.4216, 0.8156], ["O", 0.7699, 0.9594, 0.7289], ["O", 0.3821, 0.6714, 0.5335], ["Y", 0.5865, 0.2677, 0.6289], ["Pr", 0.2567, 0.4476, 0.6654], ["O", 0.1123, 0.131, 0.4625], ["O", 0.4906, 0.4324, 0.4865], ["Y", 0.4216, 0.343, 0.5409], ["O", 0.437, 0.5736, 0.907], ["Pr", 0.0339, 0.9716, 0.6367], ["Y", 0.3258, 0.2106, 0.8225], ["Y", 0.6174, 0.6456, 0.9137], ["O", 0.6622, 0.1083, 0.456], ["Pr", 0.0248, 0.1154, 0.5377], ["O", 0.789, 0.5271, 0.9455], ["O", 0.3913, 0.4086, 0.8412], ["Y", 0.472, 0.2712, 0.7305], ["Pr", 0.284, 0.1649, 0.6262], ["O", 0.8258, 0.2836, 0.4778], ["Pr", 0.9708, 0.021, 0.7991], ["O", 0.4162, 0.3018, 0.6643], ["O", 0.5343, 0.4454, 0.5951], ["O", 0.1823, 0.4625, 0.7314], ["O", 0.926, 0.3097, 0.7097], ["O", 0.2932, 0.4308, 0.5828], ["Pr", 0.117, 0.6613, 0.7426], ["O", 0.5584, 0.7056, 0.5929], ["O", 0.0683, 0.2051, 0.8148], ["Y", 0.6507, 0.7842, 0.8165], ["O", 0.6224, 0.6256, 0.9876], ["O", 0.2431, 0.9908, 0.6564], ["Pr", 0.4768, 0.9554, 0.9033], ["O", 0.5413, 0.0715, 0.6241], ["O", 0.0779, 0.4785, 0.6246], ["O", 0.5158, 0.228, 0.7956], ["O", 0.7039, 0.2911, 0.8565], ["O", 0.4856, 0.7848, 0.9552], ["O", 0.4809, 0.6909, 0.7966], ["Y", 0.399, 0.5938, 0.5946], ["Pr", 0.3924, 0.843, 0.6465], ["Y", 0.1967, 0.9797, 0.7234], ["O", 0.3781, 0.3729, 0.9903], ["O", 0.6478, 0.8188, 0.8882], ["O", 0.565, 0.9419, 0.7889], ["O", 0.3289, 0.8541, 0.461], ["Pr", 0.9713, 0.2942, 0.6355], ["O", 0.3964, 0.6229, 0.6688], ["Pr", 0.0031, 0.5561, 0.9177], ["O", 0.5886, 0.2362, 0.5585], ["Y", 0.111, 0.273, 0.7386], ["O", 0.9541, 0.463, 0.859], ["O", 0.7275, 0.6805, 0.7661], ["Y", 0.4964, 0.054, 0.5571], ["Y", 0.8569, 0.5988, 0.8251], ["O", 0.7587, 0.7886, 0.4893], ["O", 0.8044, 0.437, 0.7906], ["O", 0.6949, 0.6066, 0.6835], ["O", 0.6013, 0.6418, 0.4624], ["Pr", 0.7218, 0.9551, 0.621], ["O", 0.2888, 0.9452, 0.9507], ["O", 0.6552, 0.9186, 0.556], ["Y", 0.827, 0.9162, 0.8911], ["O", 0.5614, 0.4411, 0.7423], ["O", 0.9431, 0.2774, 0.9514], ["Pr", 0.7737, 0.3316, 0.5431], ["O", 0.9477, 0.6052, 0.7003], ["Y", 0.6559, 0.1009, 0.8186], ["Pr", 0.286, 0.7171, 0.9351], ["O", 0.0825, 0.7113, 0.964], ["O", 0.2433, 0.7208, 0.6114], ["O", 0.9834, 0.7093, 0.7919], ["O", 0.385, 0.9028, 0.7242], ["O", 0.7944, 0.9275, 0.8272], ["O", 0.759, 0.3606, 0.6283], ["Pr", 0.5287, 0.6389, 0.7241], ["O", 0.9405, 0.9765, 0.4806]]}, "definitions": "The barrier for holes is the channel's valence edge less the insulator's, and that for electrons is the insulator's conduction edge less the channel's. By our own rule, the glass's valence edge passes over one filled level for every 20 anions, which in oxides usually puts it 0.2 to 0.7 eV under the highest, and with nitrogen can put it further. Its conduction edge passes over up to as many empty levels that are spread over fewer than ten atoms.", "run_times": ["r²SCAN and HSE06 on the channel's crystal in our DFT code (8 atoms): 44 s on 16 vCPUs (Intel Xeon).", "melt, quench and vibrations of the glass with PET-MAD, 6 runs (95 atoms): 1,879 to 1,915 s each on 4 vCPUs (AMD EPYC).", "r²SCAN relaxation of the glass in our DFT code, 6 runs (95 atoms): 164 to 748 s each on 16 vCPUs (AMD EPYC, Intel Xeon).", "levels of the glass in our DFT code, once with HSE06 and twice with dielectric-dependent PBE0, 6 runs (95 atoms): 259 to 414 s each on 16 vCPUs (AMD EPYC).", "melt and quench of the insulator on the channel with PET-MAD, 10 runs (219 atoms): 438 to 1,446 s each on 16 vCPUs (AMD EPYC, Intel Xeon).", "r²SCAN relaxation of the stack in our DFT code, 10 runs (219 atoms): 310 to 546 s each on 16 vCPUs (AMD EPYC, Intel Xeon)."]}